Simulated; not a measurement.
{"formula": "LaOs4Sb12", "space_group": "Im-3", "property": "sound speeds, the Debye temperature, and rough estimates of the thermal conductivity", "method": {"name": "Christoffel's equation for sound, starting from the crystal as relaxed in rVV10", "program": "VASP 6.6.1", "run_in": "rVV10", "by_quantity": ["Debye temperature, longitudinal speed of sound, transverse speed of sound: rVV10, from the elastic constants"], "in_general": "The elastic constants, from strained cells in the ground state's own method, give the speeds and the Debye temperature. Cahill's model gives the conductivity of a glass, and Slack's formula a rough one for the crystal, with no scattering calculated and the anharmonicity guessed from Poisson's ratio. In our test on 51 measured crystals, with r²SCAN's elastic constants, Slack's was typically off by a factor of 2.6, either way. The ground state's own program gives the stresses. Our own scripts fit the elastic constants to them, and apply the published formulas."}, "values": {"longitudinal_sound_speed_of_a_polycrystal_in_km/s": 4.18, "shear_sound_speed_of_a_polycrystal_in_km/s": 2.35, "Debye_mean_of_the_sound_speeds_in_km/s": 2.59, "highest_sound_speed_in_any_direction_in_km/s": 4.52, "lowest_sound_speed_in_any_direction_in_km/s": 2.09, "acoustic_impedance_of_a_polycrystal_in_MRayl": 37.8, "Debye_temperature_from_the_elastic_constants_in_K": 262, "least_lattice_thermal_conductivity_at_300_K_by_Cahill's_model_in_W/(m_K)": 0.54, "lattice_thermal_conductivity_at_300_K_by_Slack's_formula_in_W/(m_K)": null}, "structure": {"cell": {"a": 9.536}, "sites": [["La", "2a", 0, 0, 0], ["Os", "8c", 0.25, 0.25, 0.25], ["Sb", "24g", 0, 0.1566, 0.3394]], "relaxed_in": "rVV10", "starting_structure": "a calculated one from the Materials Project"}, "notes_on_the_results": {"notes": ["Sound, from the elastic constants by VASP's rVV10: in a polycrystal 4.18 km/s lengthwise and 2.35 in shear, from a bulk modulus of 91.7 GPa, a shear modulus of 49.7 GPa and a density of 9.04 g/cm³. Its acoustic impedance is 37.8 MRayl.", "The three waves' speeds in km/s are 4.52, 2.09 and 2.09 along a. Over all directions they range from 2.09 to 4.52.", "Debye temperature: 262 K, from a mean speed of 2.59 km/s, which is over the single crystal's directions and weights the slowest waves most.", "Cahill's model gives 0.54 W/(m K) at 300 K for the conductivity that its lattice would have as a glass, which is roughly the least that it could have.", "In rVV10 it is a metal, whose electrons carry and scatter heat, so Slack's estimate is left out."]}, "run_times": {"this_calculation": ["The learned potential PET-OMat, finite-difference Hessian to precondition DFT's relaxation, 2 runs (17 atoms): 13 to 14 s each on 4 vCPUs (AMD EPYC).", "VASP, rVV10 relaxation in a fixed cell for the elastic constants, 2 runs (17 atoms, 7×7×7 k-mesh): 56 min (4 steps) and 62 min (8 steps) on 32 vCPUs.", "Together these used 63 vCPU-hours."]}}